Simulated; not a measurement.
{"formula": "SrPbF4", "space_group": "P4/mmm", "property": "Bader charges", "method": {"name": "r²SCAN, with Bader's analysis of the density", "program": "our DFT code", "known_error": "In our tests on over 100 crystals, our DFT code's and VASP's mean charges of an element differed by 0.01 e in the median, and by about 0.3 e at most, in perchlorates, where our DFT code's match a calculation with all the electrons."}, "notes": ["A Bader charge is not an oxidation state: in a salt it's usually smaller, and in an alloy it also counts how the atoms share the space.", "Our own script averages the atoms' charges, and gives any maximum of the density on a bond between two like atoms of a non-metal or metalloid to those atoms.", "The values leave out spin–orbit coupling.", "The remaining notes are on the crystal's structure and ground state.", "Without spin–orbit coupling, the gap in r²SCAN of a halide of Tl or Pb is typically about 10% too narrow.", "With spin–orbit coupling a gap in r²SCAN is usually too narrow, so it needn't be nearer the real one than the gap without."], "values": {"mean_charges_e": {"Sr": 1.73, "Pb": 1.62, "F": -0.84}, "mean_basin_volumes_Å3": {"Sr": 16.6, "Pb": 20.8, "F": 15.4}}, "structure": {"cell": {"a": 4.138, "c": 5.864}, "sites": [["Sr", "1a", 0, 0, 0], ["Pb", "1d", 0.5, 0.5, 0.5], ["F", "4i", 0, 0.5, 0.2442]], "relaxed_in": "r²SCAN", "starting_structure": "a calculated one from the Open Quantum Materials Database"}, "ground_state": {"method": "r²SCAN", "program": "our DFT code", "energy_above_hull_meV_per_atom": 0, "magnetic_order": "none"}, "run_times": {"this_property": ["Our DFT code, r²SCAN single point with Bader charges (6 atoms, 392 k-points): 7 s on 4 vCPUs (Intel Xeon)."]}}